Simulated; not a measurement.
{"title": "On fluorinated monoclinic HfO₂(-111), with 18.3 F per nm², one Hf atom takes 3 OH in exchange for the surface's halide", "sort": "ligand exchange", "process": "A model of a step in thermal atomic layer etching. Materials and reagents are varied systematically, so this pair needn't be a known or workable etch.", "surface": "fluorinated monoclinic HfO₂(-111), with 18.3 F per nm². The reacting atom is one of the top Hf atoms, chosen for its bonds to F. As prepared it has 5 F and 3 O as neighbours, of which 1 F is terminal. But the starting surface here is a rebuilt form that a search found, 1.19 eV below the prepared one in r²SCAN+rVV10, in which the Hf atom has already come out onto the surface, 6.3 Å from its site, and has 6 F as neighbours. An O and an F have also traded sites 8 Å from that atom, which gives 0.2 eV of that gain.", "notation": "Each energy is that of its equation's right side less the left, so it's negative where energy is released. What isn't in square brackets is a gas.", "series": [{"series": "On fluorides and fluorinated surfaces, a metal atom takes 3 OH in exchange for the surface's halide", "what_changes": "the surface", "here": "fluorinated monoclinic HfO₂(-111), with 18.3 F per nm²"}, {"series": "On fluorinated monoclinic HfO₂(-111), with 18.3 F per nm², one Hf atom takes 3 of an anionic ligand in exchange for the surface's halide", "what_changes": "the ligand", "here": "OH"}, {"series": "On fluorinated monoclinic HfO₂(-111), with 18.3 F per nm², one Hf atom takes one OH after another", "what_changes": "their number", "here": 3}], "method": {"slab": "The slab was cut from the bulk crystal, with 3 trilayers, of which the lowest is held. Some of the top layer's O were each exchanged for two F, at places that were sought with the learned potential PET-MAD and ranked in r²SCAN+rVV10. That layer is an oxyfluoride, with about a quarter of the F below the surface. Its back has the same ending, which is held too. For this record DFT relaxed all but the 48 held atoms of the slab's 132 (Hf₃₆O₄₈F₄₈), in a periodic cell of 11.87 by 12.09 Å at 114° (1.31 nm²) that is 30 Å high.", "dft": "Plane-wave PAW DFT in our DFT code, with a cutoff of 570 eV (around which the plane waves fade out), the Γ point alone, Gaussian smearing of 0.02 eV and a dipole correction. Each gas is one molecule in a box, at the same cutoff. Structures were converged on r²SCAN+rVV10's own forces, to 0.03 eV/Å unless a doubt says otherwise, by our optimiser, in which a learned potential only chooses the next point. Each energy is then a single point with a search for lower electronic states, magnetic ones included. The values in HSE06-D3(BJ), rev-vdW-DF2, RPBE and ωB97M-V are such single points on r²SCAN+rVV10's structures, and not those methods' own minima or saddles. RPBE has no dispersion term, so can put a state that dispersion binds, as it does a large adsorbed molecule, far too high.", "search": "Each changed surface was searched with the potential PET-MAD-S 1.6, learned from r²SCAN without spin, with D3(BJ) added, in 480 to 816 relaxations from random starts, short hot dynamics, ligands placed anew and hops of anions. Only forms in which every ligand is whole and bonded to the reacting atom, and no other metal atom has moved by over 1.6 Å, were counted. Those counts include a deeper search, from new starts and with more moves of anions, for the starting surface, the surface with 2 OH on its Hf atom and 2 F fewer, the surface with 3 OH on its Hf atom and 3 F fewer and the surface without its Hf atom and 4 F. The prepared surface stays the start unless DFT puts another form over 0.1 eV lower. A further search began from a form of the state before that DFT had relaxed. More starts were then made from these states' forms and their relatives' (with other ligands, or more or fewer, on this slab or a like one), and most were first relaxed and ranked with a second learned potential. Such a start led DFT to the given form of [the starting surface], [the surface with 2 OH on its Hf atom and 2 F fewer], [the surface with 3 OH on its Hf atom and 3 F fewer] and [the surface without its Hf atom and 4 F]. This record's counts and times leave out that ranking, and the starts that weren't kept. Molecules' shapes and spins were searched with the learned potential OrbMol-v2. DFT relaxed the lowest one or few of each, and its own lowest is given. A lower form may exist."}, "known_errors": ["This sort missed our check against the temperatures at which chlorosilanes and TiCl₄ begin to etch fluoride powders, which tests only an order. Over 17 cases, the energy of an atom's whole removal from one flat face in r²SCAN+rVV10 put 28 of 38 like pairs (74%) in the measured order, where the mark was 75% and chance gives 50%. Those cases rest on seven slabs, and no other ligand or sort of surface was tested.", "A search with twice the effort and another seed led DFT to a form of one of the changed surfaces over 0.1 eV lower in 11 of 46 repeated cases (by up to 1.33 eV). Those repeats were made without any deeper search. On halides, slabs with 1.5 to 2.1 times the atoms changed 12 cases' energies by 0.076 eV on average (2.1% of their mean size), and by at most 0.22. VASP, on the same structures and where it found the same total moments, changed 26 cases' energies by 0.035 eV on average (1.3% of their mean size), and by at most 0.18. A finer k-mesh changed 24 cases' energies by 0.007 eV on average (0.2% of their mean size), and by at most 0.08.", "With two or more ligands on the atom, one search alone can miss a far lower form. ", "Molecules and crystals passed our check of the changes between like cases, against measured or tabulated enthalpies, which include the vibrations that these energies lack. r²SCAN+rVV10's mean errors, with their shares of the enthalpies' mean size, were 0.17 eV (5%) for 19 sublimations of halides, 0.10 eV (9%) for 13 gaseous dimers and adducts, 0.31 eV (33%) for 9 gas reactions that each exchange two to four F for Cl (half of it from InF₃ alone) and 0.33 eV (35%) for 4 reactions that form gaseous acetylacetonates. In the first two groups its values mostly lie above the enthalpies. On r²SCAN+rVV10's structures the four shares were 4, 8, 50 and 52% in HSE06-D3(BJ); 11, 10, 39 and 46% in rev-vdW-DF2; 43, 42, 41 and 53% in RPBE; 4, 5, 35 and 24% in ωB97M-V.", "Energies are electronic ones, extrapolated to no smearing, with no zero-point, thermal or entropy terms and no spin–orbit coupling. They hold for this slab and coverage, and the slab's size wasn't varied for this case.", "These are differences between minima. No barrier was calculated, nor any decomposition of the ligands, and each gas is the one written molecule, though some would condense or form larger ones."], "doubts": ["Some of these results are doubtful; see the notes after them."], "values": [{"quantity": "energy to take up the last ligand from its acid", "definition": "[the surface with 2 OH on its Hf atom and 2 F fewer] + H₂O → [the surface with 3 OH on its Hf atom and 3 F fewer] + HF", "eV": {"r²SCAN+rVV10": 0.15, "HSE06-D3(BJ)": 0.07, "ωB97M-V": 0.08}}, {"quantity": "energy for the atom to leave with its ligands", "definition": "[the surface with 3 OH on its Hf atom and 3 F fewer] → [the surface without its Hf atom and 4 F] + HfF(OH)₃", "eV": {"r²SCAN+rVV10": 3.96, "HSE06-D3(BJ)": 3.45, "rev-vdW-DF2": 2.78, "ωB97M-V": 4.0}}, {"quantity": "energy for the atom to leave as its plain halide", "definition": "[the starting surface] → [the surface without its Hf atom and 4 F] + HfF₄", "eV": {"r²SCAN+rVV10": 2.78, "HSE06-D3(BJ)": 2.59, "rev-vdW-DF2": 2.19, "RPBE": 1.03, "ωB97M-V": 2.87}, "agreement": "The 4 methods with dispersion agree on the sign, and span 0.68 eV, or 24% of r²SCAN+rVV10's value. RPBE, without dispersion, has the same sign as r²SCAN+rVV10."}, {"quantity": "energy of the whole removal from this site", "definition": "[the starting surface] + 3 H₂O → [the surface without its Hf atom and 4 F] + HfF(OH)₃ + 3 HF", "eV": {"r²SCAN+rVV10": 4.39, "HSE06-D3(BJ)": 4.1, "rev-vdW-DF2": 3.75, "RPBE": 2.74, "ωB97M-V": 4.37}, "agreement": "The 4 methods with dispersion agree on the sign, and span 0.64 eV, or 15% of r²SCAN+rVV10's value. RPBE, without dispersion, has the same sign as r²SCAN+rVV10."}], "notes": ["With 2 OH, 1 of the surface's own O has changed site. That state's energy includes this, on which the methods can differ much.", "With 2 OH, the Hf atom has sunk back towards the slab, which undoes part of the rebuilding.", "With 3 OH, 1 of the surface's own O has changed site. That state's energy includes this, on which the methods can differ much.", "With 3 OH, the Hf atom has sunk back towards the slab, which undoes part of the rebuilding."], "states": {"about": "All of these are r²SCAN+rVV10's, unless a key names another method. An atom's number is its place in the cell, and a bonded neighbour is any atom within about 1.3 times the sum of the covalent radii. A slab's gap and edges are those of the whole thin slab at its k-points, surface states and underside included, so they aren't the material's own. Where a molecule has no bound empty level, its LUMO is a state of its box. The dipole is the whole cell's, and is positive where its positive end is on top. Numbers differ from state to state. Positions are those of the reacting atom, its ligands and their bonded neighbours, or of the atoms around a vacancy, with the vacuum along +z.", "each": [{"state": "the starting surface", "formula": "Hf₃₆O₄₈F₄₈", "other_starts_relaxed_by_dft_lie_higher_by_eV": [0.22, 0.35, 0.62, 0.67, 0.68, 0.76, 0.77, 0.9, 1.19], "bonded_neighbours_Å": {"Hf112": "F127 1.88, F131 1.89, F95 1.89, F125 2.19, F130 2.20, F128 2.22"}, "bonds_that_tie_it_to_the_surface_Å": {"Hf112": [2.19, 2.2, 2.22]}, "bader_charges_e": {"Hf112": 2.85}, "gap_eV": {"r²SCAN+rVV10": 5.09, "HSE06-D3(BJ)": 6.27}, "band_edges_from_the_vacuum_eV": {"r²SCAN+rVV10": {"highest_filled": -9.91, "lowest_empty": -4.83}, "HSE06-D3(BJ)": {"highest_filled": -10.78, "lowest_empty": -4.51}}, "dipole_e_Å": -0.24, "positions_Å": "F95 0.26 -3.77 18.75; Hf112 -0.50 -2.18 18.07; F125 -1.22 -0.74 16.59; F127 -1.98 -1.86 19.19; F128 0.85 -2.43 16.33; F130 -1.84 -3.41 16.84; F131 0.70 -0.86 18.68"}, {"state": "the surface with 2 OH on its Hf atom and 2 F fewer", "formula": "Hf₃₆H₂O₅₀F₄₆", "other_starts_relaxed_by_dft_lie_higher_by_eV": [0.38, 0.38, 0.39, 0.39, 0.45, 0.85, 0.85, 0.91, 0.91], "bonded_neighbours_Å": {"Hf111": "F129 1.91, F120 2.16, F101 2.16, F117 2.41, O108 2.02, O131 2.14, O89 2.21, O133 2.31"}, "bonds_that_tie_it_to_the_surface_Å": {"Hf111": [2.02, 2.16, 2.16, 2.21, 2.41]}, "ligands'_bonds_to_metal_atoms_Å": ["OH: O131–Hf98 2.08, O131–Hf111 2.14", "OH: O133–Hf97 2.25, O133–Hf104 2.11, O133–Hf111 2.31"], "rise_from_its_starting_place_Å": -2.79, "bader_charges_e": {"Hf111": 2.81, "O131": -1.28, "O133": -1.31, "sum over the ligands": -1.29}, "gap_eV": {"r²SCAN+rVV10": 5.07, "HSE06-D3(BJ)": 6.26}, "dipole_e_Å": -0.02}, {"state": "the surface with 3 OH on its Hf atom and 3 F fewer", "formula": "Hf₃₆H₃O₅₁F₄₅", "other_starts_relaxed_by_dft_lie_higher_by_eV": [0.23, 0.4, 0.4, 0.5, 0.5, 0.84, 0.84, 1.14, 1.19], "bonded_neighbours_Å": {"Hf111": "F128 1.92, F101 2.17, F117 2.42, O108 2.02, O130 2.15, O89 2.19, O134 2.23, O132 2.32"}, "bonds_that_tie_it_to_the_surface_Å": {"Hf111": [2.02, 2.17, 2.19, 2.42]}, "ligands'_bonds_to_metal_atoms_Å": ["OH: O130–Hf98 2.08, O130–Hf111 2.15", "OH: O132–Hf97 2.27, O132–Hf104 2.08, O132–Hf111 2.32", "OH: O134–Hf97 2.58, O134–Hf106 2.14, O134–Hf111 2.23"], "rise_from_its_starting_place_Å": -2.79, "bader_charges_e": {"Hf111": 2.8, "O130": -1.28, "O132": -1.31, "O134": -1.28, "sum over the ligands": -1.95}, "gap_eV": {"r²SCAN+rVV10": 5.03, "HSE06-D3(BJ)": 6.23}, "band_edges_from_the_vacuum_eV": {"r²SCAN+rVV10": {"highest_filled": -9.18, "lowest_empty": -4.15}, "HSE06-D3(BJ)": {"highest_filled": -10.07, "lowest_empty": -3.84}}, "dipole_e_Å": 0.22, "positions_Å": "O89 -2.93 3.75 13.63; Hf97 -4.19 5.36 14.17; Hf98 1.49 1.67 14.19; F101 -0.15 4.90 14.33; Hf104 -1.20 7.06 14.51; Hf106 -4.30 2.04 14.57; O108 -2.24 1.65 14.90; Hf111 -1.51 3.49 15.28; F117 -0.30 2.64 13.36; F128 -1.31 3.87 17.15; O130 0.33 2.46 15.72; H131 0.63 2.62 16.62; O132 -2.36 5.64 15.49; H133 -2.52 5.71 16.44; O134 -3.64 3.56 15.93; H135 -3.90 3.43 16.85"}, {"state": "H₂O", "formula": "H₂O", "bonded_neighbours_Å": {"H1": "O2 0.96"}, "bader_charges_e": {"H1": 0.57, "O2": -1.14}}, {"state": "HF", "formula": "HF", "bonded_neighbours_Å": {"H1": "F2 0.92"}, "bader_charges_e": {"H1": 0.72, "F2": -0.72}}, {"state": "the surface without its Hf atom and 4 F", "formula": "Hf₃₅O₄₈F₄₄", "other_starts_relaxed_by_dft_lie_higher_by_eV": [0.29, 0.32, 0.35, 0.35, 0.69, 0.93, 1.0, 1.0, 1.02, 1.18], "bonded_neighbours_Å": {"F124": "Hf105 1.89", "F126": "Hf111 1.89", "F121": "Hf103 1.89", "Hf105": "F124 1.89, F100 2.22, O93 2.11, O110 2.14, O88 2.18, O86 2.21, O80 2.23", "F123": "Hf106 1.90", "Hf112": "F127 1.87, F116 2.10, F99 2.22, F113 2.43, O85 2.05, O110 2.12, O88 2.14", "Hf106": "F123 1.90, F119 2.18, O89 2.10, O108 2.12, O85 2.14, O91 2.23, O79 2.27"}, "gap_eV": {"r²SCAN+rVV10": 5.04, "HSE06-D3(BJ)": 6.23}, "dipole_e_Å": -0.01, "positions_Å": "Hf105 -3.50 9.35 14.50; Hf106 2.61 13.06 14.53; Hf112 -0.61 10.79 15.18; F121 -6.46 10.78 16.63; F123 2.82 12.85 16.41; F124 -3.72 9.42 16.38; F126 -7.11 7.24 16.94"}, {"state": "HfF(OH)₃", "formula": "HfH₃O₃F", "bonded_neighbours_Å": {"Hf1": "F2 1.91, O7 1.92, O3 1.92, O5 1.92"}, "bader_charges_e": {"Hf1": 2.71, "F2": -0.72, "O3": -1.27, "O5": -1.27, "O7": -1.27}, "homo_lumo_gap_eV": {"r²SCAN+rVV10": 7.18, "HSE06-D3(BJ)": 7.87}, "positions_Å": "Hf1 8.25 7.81 8.15; F2 9.44 6.56 7.33; O3 6.84 6.83 9.01; H4 6.38 6.57 9.80; O5 9.23 8.83 9.44; H6 9.57 9.67 9.74; O7 7.54 8.96 6.79; H8 6.79 9.27 6.29"}, {"state": "HfF₄", "formula": "HfF₄", "bonded_neighbours_Å": {"Hf1": "F5 1.89, F2 1.89, F4 1.89, F3 1.89"}, "bader_charges_e": {"Hf1": 2.78, "F5": -0.69}}]}, "notes_on_the_results": {"doubts": ["In the surface with 2 OH on its Hf atom and 2 F fewer, 3 atoms that lay over 6 Å from the site have moved by over 0.9 Å, so its energy includes a wider rearrangement, and may depend on the cell.", "In the surface with 3 OH on its Hf atom and 3 F fewer, 3 atoms that lay over 6 Å from the site have moved by over 0.9 Å, so its energy includes a wider rearrangement, and may depend on the cell."]}, "run_times": ["r²SCAN+rVV10 relaxation in our DFT code, with the learned potential PET-MAD choosing the steps, 55 runs (127 to 135 atoms): 49 to 262 s each on 16 vCPUs (AMD EPYC, AMD EPYC 9755, Intel Xeon, Intel Xeon 6975P-C).", "r²SCAN+rVV10 single point in our DFT code, with a search for lower electronic states, 55 runs (127 to 135 atoms): 107 to 509 s each on 16 vCPUs (AMD EPYC, AMD EPYC 9755, Intel Xeon, Intel Xeon 6975P-C).", "search for low forms with the learned potential PET-MAD and D3(BJ), 15 runs (127 to 135 atoms): 921 to 7,821 s each on 16 vCPUs (AMD EPYC, Intel Xeon).", "search for low forms with the learned potential PET-MAD and D3(BJ), 2 runs (132 atoms): 2,645 to 3,143 s each on 32 vCPUs (AMD EPYC).", "rev-vdW-DF2 single point in our DFT code, with a search for lower electronic states, 5 runs (127 to 135 atoms): 71 to 182 s each on 16 vCPUs (AMD EPYC, AMD EPYC 9755).", "RPBE single point in our DFT code, with a search for lower electronic states, 5 runs (127 to 135 atoms): 51 to 160 s each on 16 vCPUs (AMD EPYC, AMD EPYC 9755).", "HSE06-D3(BJ) single point in our DFT code, with a search for lower electronic states, 5 runs (127 to 135 atoms): 23 to 25 s each on one H100.", "ωB97M-V single point in our DFT code, with a search for lower electronic states, 5 runs (127 to 135 atoms): 56 to 66 s each on one H100.", "search for a molecule's low forms with the learned potential OrbMol-v2, 4 runs (2 to 8 atoms): 8 to 29 s each on 8 vCPUs (AMD EPYC, Intel Xeon).", "r²SCAN+rVV10 relaxation of a molecule in our DFT code, with the learned potential OrbMol-v2 choosing the steps, 4 runs (2 to 8 atoms): 12 to 55 s each on 16 vCPUs (AMD EPYC, Intel Xeon).", "r²SCAN+rVV10 single point of a molecule in our DFT code, with a search for lower electronic states, 4 runs (2 to 8 atoms): 32 to 267 s each on 8 vCPUs (AMD EPYC, Intel Xeon).", "rev-vdW-DF2 single point of a molecule in our DFT code, with a search for lower electronic states, 4 runs (2 to 8 atoms): 18 to 45 s each on 8 vCPUs (AMD EPYC, AMD EPYC 9755).", "RPBE single point of a molecule in our DFT code, with a search for lower electronic states, 4 runs (2 to 8 atoms): 9 to 26 s each on 8 vCPUs (AMD EPYC, AMD EPYC 9755).", "HSE06-D3(BJ) single point of a molecule in our DFT code, with a search for lower electronic states, 2 runs (2 to 3 atoms): 19 to 20 s each on 8 vCPUs (AMD EPYC).", "ωB97M-V single point of a molecule in our DFT code, with a search for lower electronic states, 2 runs (2 to 3 atoms): 66 s each on 8 vCPUs (AMD EPYC).", "HSE06-D3(BJ) single point of a molecule in our DFT code, with a search for lower electronic states (8 atoms): 36 s on 16 vCPUs (AMD EPYC).", "ωB97M-V single point of a molecule in our DFT code, with a search for lower electronic states (8 atoms): 145 s on 16 vCPUs (AMD EPYC).", "HSE06-D3(BJ) single point of a molecule in our DFT code, with a search for lower electronic states (5 atoms): 11 s on one H200.", "ωB97M-V single point of a molecule in our DFT code, with a search for lower electronic states (5 atoms): 17 s on one H100."]}